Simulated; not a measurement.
{"formula": "CaNi4Sb12", "space_group": "Im-3", "property": "orbital make-up of the electronic states", "method": {"name": "r²SCAN, with Löwdin's projections of the states", "program": "our DFT code", "known_error": "In our tests on 61 crystals, our DFT code and VASP agreed within 0.05 eV on a centre and 1 point on a share nine times in ten, but another choice of orbitals often changes a share by 10 to 60% of itself, and typically moves a centre by 0.1 eV, or by 0.3 for an early metal's d and 0.7 for a metal's p."}, "notes": ["Our DFT code projects the states on free atoms' orbitals, made orthogonal by Löwdin's method, and our own script averages over energy, so counts and shares are approximate.", "A shell's centre is the mean energy of the middle 80% of its filled states, over all its element's atoms, and its marks are the means around their 10% and 90% points. Its count includes its share of the bonds, so a formally empty shell has one too.", "Energies are from the Fermi level, and states are counted down to −12 eV, or −17 for Sb 5s and Sb 5p. A shell may have gaps between its marks, so its centre is a mean and needn't be a level. Weight in a distant band can pull a mark far out, and the centre too.", "Densities of states are of both spins, and are converged to about 5%, except beside narrow peaks and in dips. Those at the Fermi level are averaged over about 0.1 eV, so beside a steep edge they take in its tail.", "The rest of the states lies in shells that aren't named, such as most elements' outer s, or in no orbital, as between the atoms. Most metals' empty p shells aren't projected on, so their neighbours' counts and shares take in part of that weight.", "The empty d shell of Ca is projected on for the shares, and not for the counts.", "The d shell of Ca is wide enough to take in part of the neighbours' states, so its weight at the Fermi level can be too high.", "These states are calculated without spin–orbit coupling, which would split Sb 5p."], "values": {"filled_shells": {"Ni 3d": {"electrons_per_atom": 8.9, "centre_eV": -2.51, "lower_mark_eV": -3.8, "upper_mark_eV": -1.4}, "Sb 5s": {"electrons_per_atom": 1.8, "centre_eV": -9.59, "lower_mark_eV": -11.9, "upper_mark_eV": -4.3}, "Sb 5p": {"electrons_per_atom": 3.3, "centre_eV": -3.56, "lower_mark_eV": -7.5, "upper_mark_eV": -1.2}}, "states_at_the_fermi_level_per_eV_per_atom": 0.65, "mean_states_per_eV_per_atom_in_ranges_from_the_fermi_level": {"−1.5 to 0 eV": 0.36, "−0.3 to 0 eV": 0.61, "0 to 0.3 eV": 0.51, "0 to 1.5 eV": 0.53}, "shares_at_the_fermi_level_percent": {"Sb 5p": 50, "Ni 3d": 29, "Sb 5s": 12, "Ca 3d": 3, "the rest": 5}, "states_at_the_fermi_level_per_eV_per_atom_of_its_element": {"Ca 3d": 0.32, "Ni 3d": 0.81, "Sb 5s": 0.11, "Sb 5p": 0.46}}, "structure": {"cell": {"a": 9.266}, "sites": [["Ca", "2a", 0, 0, 0], ["Ni", "8c", 0.25, 0.25, 0.25], ["Sb", "24g", 0, 0.16, 0.3367]], "relaxed_in": "r²SCAN", "starting_structure": "a calculated one from the Alexandria database"}, "ground_state": {"method": "r²SCAN", "program": "our DFT code", "energy_above_hull_meV_per_atom": 59, "magnetic_order": "none"}, "notes_on_the_results": {"notes": ["Within 1.5 eV of the Fermi level the density of states, per eV and atom and averaged over about 0.1 eV, is highest (0.73) at the lower end of that range. Within 1.5 eV of the Fermi level it is lowest (0.002) at −0.90 eV."]}, "run_times": {"this_property": ["Our DFT code, r²SCAN single point with density of states, 2 runs (17 atoms, 6×6×6 k-mesh, 10×10×10 k-mesh for the density of states): 24 to 27 s each on 16 vCPUs (AMD EPYC).", "Of these, the runs added for the analysis of the shells (methods run: r²SCAN) used 6.4 vCPU-minutes.", "Of these, the runs added for the analysis of the Fermi level (methods run: r²SCAN) used 7.2 vCPU-minutes.", "A calculation may also rest on runs that weren't added for it."]}}